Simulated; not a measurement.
{"series": "Core levels after adsorption of the compounds M(OMe)4 on bare Cu(111)", "what_changes": "the central atom M", "about": "These values are gathered from the members' own records, and the series may have further members that aren't given here. A pair of members is compared in the methods that have both. The methods disagree on it if two put it in opposite orders, each by more than any stated margin, and it's otherwise too close to tell if one is within that margin. Signs are counted likewise. A percentage is null where the mean size is within the margin. Agreement between methods doesn't show that they're right.", "quantities": [{"quantity": "shift of the named atom's line from the free molecule's, in eV", "methods_and_checks": ["Plane-wave PAW DFT in VASP 6.6.1, as the difference of total energies with and without a core hole, corrected on a surface for the hole's periodic images. Each functional takes the same structure, which r²SCAN+rVV10 in our DFT code relaxed, mostly from a learned potential's proposal. Each element's binding energies are tied to one measured line, so the functionals' agreement on their size shows little, and it's their changes between members that test them. The runs have a frozen core, and on our test molecules r²SCAN's 2p shifts of Al, Si, P and S were on average 6 to 7% larger than all-electron PySCF's, by up to 0.6 eV, and some metals' were off by as large a share or more. A small shift whose initial- and final-state parts nearly cancel can be off by a larger one. A member with unlike atoms of an element gives the sort that its note names. Unless the quantity names an element, that atom can be of another element from one member to the next, as the one that binds comes first. Outside metals each face has its own zero, its vacuum level, so a change of binding energy between faces includes that of their potentials, and spectra wouldn't show it as it stands. Members can differ in their site and coverage, and their own records have the known errors."], "members": [{"member": "Si(OMe)4", "note": "2p3/2 of Si in Si(OMe)4, bonded to 4 O; counted from free Si(OMe)4's Si bonded to 4 O; its own record has a doubt; its sort is unchecked against measurements. With a hole in every cell the work function is under 2 eV, so the species probably draws too many electrons.", "r²SCAN": 0.12, "RPBE": -0.05, "PBEsol": 0.03}, {"member": "Ti(OMe)4", "note": "2p3/2 of Ti in Ti(OMe)4, bonded to 4 O, and to Cu of the surface; counted from free Ti(OMe)4's Ti bonded to 4 O; its own record has a doubt; its sort is unchecked against measurements. The runs have no spin, and for such a Ti cases with and without spin compare poorly.", "RPBE": -1.66, "PBEsol": -1.34}, {"member": "Ge(OMe)4", "note": "3d5/2 of Ge in Ge(OMe)4, bonded to 4 O, and to Cu of the surface; counted from free Ge(OMe)4's Ge bonded to 4 O; its sort is unchecked against measurements", "r²SCAN": -2.83, "RPBE": -2.87, "PBEsol": -2.69}, {"member": "Sn(OMe)4", "note": "3d5/2 of Sn in Sn(OMe)4, bonded to 4 O, and to Cu of the surface; counted from free Sn(OMe)4's Sn bonded to 4 O; its own record has a doubt; its sort is unchecked against measurements", "r²SCAN": -2.51, "RPBE": -2.58, "PBEsol": -2.39}, {"member": "Hf(OMe)4", "note": "4f7/2 of Hf in Hf(OMe)4, bonded to 4 O, and to 2 Cu of the surface; counted from free Hf(OMe)4's Hf bonded to 4 O; its sort is unchecked against measurements", "r²SCAN": -0.84, "RPBE": -0.93, "PBEsol": -0.73}]}, {"quantity": "O 1s binding energy from the Fermi level, in eV", "methods_and_checks": ["Plane-wave PAW DFT in VASP 6.6.1, as the difference of total energies with and without a core hole, corrected on a surface for the hole's periodic images. Each functional takes the same structure, which r²SCAN+rVV10 in our DFT code relaxed, mostly from a learned potential's proposal. Each element's binding energies are tied to one measured line, so the functionals' agreement on their size shows little, and it's their changes between members that test them. The runs have a frozen core, and on our test molecules r²SCAN's 2p shifts of Al, Si, P and S were on average 6 to 7% larger than all-electron PySCF's, by up to 0.6 eV, and some metals' were off by as large a share or more. A small shift whose initial- and final-state parts nearly cancel can be off by a larger one. A member with unlike atoms of an element gives the sort that its note names. Unless the quantity names an element, that atom can be of another element from one member to the next, as the one that binds comes first. Outside metals each face has its own zero, its vacuum level, so a change of binding energy between faces includes that of their potentials, and spectra wouldn't show it as it stands. Members can differ in their site and coverage, and their own records have the known errors."], "members": [{"member": "Si(OMe)4", "note": "1s of O in Si(OMe)4, bonded to C and Si, and to Cu of the surface; its sort is unchecked against measurements", "r²SCAN": 532.97, "RPBE": 532.91, "PBEsol": 532.92}, {"member": "Ti(OMe)4", "note": "1s of O in Ti(OMe)4, bonded to C and Ti, and to Cu of the surface; its sort is unchecked against measurements", "r²SCAN": 531.63, "RPBE": 531.58, "PBEsol": 531.69}, {"member": "Ge(OMe)4", "note": "1s of O in Ge(OMe)4, bonded to C and Ge, and to Cu of the surface; the mean of 2 at 530.34 and 1 at 531.11 in r²SCAN; its sort is unchecked against measurements", "r²SCAN": 530.6, "RPBE": 530.62, "PBEsol": 530.75}, {"member": "Sn(OMe)4", "note": "1s of O in Sn(OMe)4, bonded to C and Sn, and to 2 Cu of the surface; its own record has a doubt; its sort is unchecked against measurements", "r²SCAN": 530.59, "RPBE": 530.62, "PBEsol": 530.75}, {"member": "Hf(OMe)4", "note": "1s of O in Hf(OMe)4, bonded to C and Hf, and to Cu of the surface; its sort is unchecked against measurements", "r²SCAN": 531.07, "RPBE": 531.09, "PBEsol": 531.19}], "agreement": {"margin": 0.1, "all methods": {"on_each_member's_sign": {"agree": 5, "disagree": 0}, "on_each_pair's_order": {"agree": 9, "disagree": 0, "too_close_to_tell": 1}}, "RPBE against r²SCAN": {"on_each_member's_sign": {"agree": 5, "disagree": 0}, "on_each_pair's_order": {"agree": 9, "disagree": 0, "too_close_to_tell": 1}, "mean_difference": -0.008, "mean_absolute_difference_as_percent_of_the_mean_size": 0.0, "mean_absolute_difference_in_changes_between_members_as_percent_of_their_mean_size": 4.3}, "PBEsol against r²SCAN": {"on_each_member's_sign": {"agree": 5, "disagree": 0}, "on_each_pair's_order": {"agree": 9, "disagree": 0, "too_close_to_tell": 1}, "mean_difference": 0.088, "mean_absolute_difference_as_percent_of_the_mean_size": 0.0, "mean_absolute_difference_in_changes_between_members_as_percent_of_their_mean_size": 8.8}}}, {"quantity": "C 1s binding energy from the Fermi level, in eV", "methods_and_checks": ["Plane-wave PAW DFT in VASP 6.6.1, as the difference of total energies with and without a core hole, corrected on a surface for the hole's periodic images. Each functional takes the same structure, which r²SCAN+rVV10 in our DFT code relaxed, mostly from a learned potential's proposal. Each element's binding energies are tied to one measured line, so the functionals' agreement on their size shows little, and it's their changes between members that test them. The runs have a frozen core, and on our test molecules r²SCAN's 2p shifts of Al, Si, P and S were on average 6 to 7% larger than all-electron PySCF's, by up to 0.6 eV, and some metals' were off by as large a share or more. A small shift whose initial- and final-state parts nearly cancel can be off by a larger one. A member with unlike atoms of an element gives the sort that its note names. Unless the quantity names an element, that atom can be of another element from one member to the next, as the one that binds comes first. Outside metals each face has its own zero, its vacuum level, so a change of binding energy between faces includes that of their potentials, and spectra wouldn't show it as it stands. Members can differ in their site and coverage, and their own records have the known errors."], "members": [{"member": "Si(OMe)4", "note": "1s of C in Si(OMe)4, bonded to 3 H and O; its own record has a doubt; its sort is unchecked against measurements. With a hole in every cell the work function is under 2 eV, so the species probably draws too many electrons.", "r²SCAN": 286.99, "RPBE": 286.95, "PBEsol": 286.79}, {"member": "Ti(OMe)4", "note": "1s of C in Ti(OMe)4, bonded to 3 H and O; its own record has a doubt; its sort is unchecked against measurements. With a hole in every cell the work function is under 2 eV, so the species probably draws too many electrons.", "r²SCAN": 286.91, "RPBE": 286.85, "PBEsol": 286.77}, {"member": "Ge(OMe)4", "note": "1s of C in Ge(OMe)4, bonded to 3 H and O; its own record has a doubt; its sort is unchecked against measurements. With a hole in every cell the work function is under 2 eV, so the species probably draws too many electrons.", "r²SCAN": 286.11, "RPBE": 286.2, "PBEsol": 286.07}, {"member": "Sn(OMe)4", "note": "1s of C in Sn(OMe)4, bonded to 3 H and O; its own record has a doubt; its sort is unchecked against measurements. With a hole in every cell the work function is under 2 eV, so the species probably draws too many electrons.", "r²SCAN": 286.29, "RPBE": 286.35, "PBEsol": 286.21}, {"member": "Hf(OMe)4", "note": "1s of C in Hf(OMe)4, bonded to 3 H and O; its sort is unchecked against measurements", "r²SCAN": 286.28, "RPBE": 286.29, "PBEsol": 286.16}], "agreement": {"margin": 0.1, "all methods": {"on_each_member's_sign": {"agree": 5, "disagree": 0}, "on_each_pair's_order": {"agree": 7, "disagree": 0, "too_close_to_tell": 3}}, "RPBE against r²SCAN": {"on_each_member's_sign": {"agree": 5, "disagree": 0}, "on_each_pair's_order": {"agree": 7, "disagree": 0, "too_close_to_tell": 3}, "mean_difference": 0.012, "mean_absolute_difference_as_percent_of_the_mean_size": 0.0, "mean_absolute_difference_in_changes_between_members_as_percent_of_their_mean_size": 16.7}, "PBEsol against r²SCAN": {"on_each_member's_sign": {"agree": 5, "disagree": 0}, "on_each_pair's_order": {"agree": 7, "disagree": 0, "too_close_to_tell": 3}, "mean_difference": -0.116, "mean_absolute_difference_as_percent_of_the_mean_size": 0.0, "mean_absolute_difference_in_changes_between_members_as_percent_of_their_mean_size": 15.9}}}, {"quantity": "shift from the substrate's own line, of a surface atom that the species has changed, in eV", "methods_and_checks": ["Plane-wave PAW DFT in VASP 6.6.1, as the difference of total energies with and without a core hole, corrected on a surface for the hole's periodic images. Each functional takes the same structure, which r²SCAN+rVV10 in our DFT code relaxed, mostly from a learned potential's proposal. Each element's binding energies are tied to one measured line, so the functionals' agreement on their size shows little, and it's their changes between members that test them. The runs have a frozen core, and on our test molecules r²SCAN's 2p shifts of Al, Si, P and S were on average 6 to 7% larger than all-electron PySCF's, by up to 0.6 eV, and some metals' were off by as large a share or more. A small shift whose initial- and final-state parts nearly cancel can be off by a larger one. A member with unlike atoms of an element gives the sort that its note names. Unless the quantity names an element, that atom can be of another element from one member to the next, as the one that binds comes first. Outside metals each face has its own zero, its vacuum level, so a change of binding energy between faces includes that of their potentials, and spectra wouldn't show it as it stands. Members can differ in their site and coverage, and their own records have the known errors."], "members": [{"member": "Si(OMe)4", "note": "2p3/2 of surface Cu bonded to 9 Cu, and to O of the species; its sort is unchecked against measurements", "r²SCAN": -0.34, "RPBE": -0.35, "PBEsol": -0.36}, {"member": "Ti(OMe)4", "note": "2p3/2 of surface Cu bonded to 9 Cu, and to O of the species; its sort is unchecked against measurements", "r²SCAN": -0.28, "RPBE": -0.28, "PBEsol": -0.28}, {"member": "Ge(OMe)4", "note": "2p3/2 of surface Cu bonded to 9 Cu, and to O of the species; its sort is unchecked against measurements", "r²SCAN": -0.43, "RPBE": -0.42, "PBEsol": -0.41}, {"member": "Sn(OMe)4", "note": "2p3/2 of surface Cu bonded to 9 Cu, and to O of the species; its own record has a doubt; its sort is unchecked against measurements", "r²SCAN": -0.4, "RPBE": -0.4, "PBEsol": -0.4}, {"member": "Hf(OMe)4", "note": "2p3/2 of surface Cu bonded to 9 Cu, and to O of the species; its sort is unchecked against measurements", "r²SCAN": -0.4, "RPBE": -0.4, "PBEsol": -0.39}], "agreement": {"margin": 0.1, "all methods": {"on_each_member's_sign": {"agree": 5, "disagree": 0}, "on_each_pair's_order": {"agree": 3, "disagree": 0, "too_close_to_tell": 7}}, "RPBE against r²SCAN": {"on_each_member's_sign": {"agree": 5, "disagree": 0}, "on_each_pair's_order": {"agree": 3, "disagree": 0, "too_close_to_tell": 7}, "mean_difference": 0.0, "mean_absolute_difference_as_percent_of_the_mean_size": 1.1, "mean_absolute_difference_in_changes_between_members_as_percent_of_their_mean_size": null}, "PBEsol against r²SCAN": {"on_each_member's_sign": {"agree": 5, "disagree": 0}, "on_each_pair's_order": {"agree": 3, "disagree": 0, "too_close_to_tell": 7}, "mean_difference": 0.002, "mean_absolute_difference_as_percent_of_the_mean_size": 2.7, "mean_absolute_difference_in_changes_between_members_as_percent_of_their_mean_size": null}}}]}